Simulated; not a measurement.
{"formula": "RuSb2", "space_group": "Pnnm", "property": "relaxed structure and ground state", "method": {"name": "PBE", "program": "VASP 6.6.1", "in_general": "The crystal is relaxed with density functional theory in VASP, a plane-wave PAW code, using PBE, a GGA functional, with spin. DFT starts from a learned potential's guess (PET-MAD or PET-OMat) where that lies near the starting structure, and from the starting structure too where the guess goes far. A few collinear magnetic orders are tried wherever a moment survives, and the relaxation keeps the starting symmetry unless such an order lowers it. All this is at 0 K, for perfectly ordered crystals, without zero-point energy, spin–orbit coupling, a Hubbard U or long-range dispersion forces. VASP gives the energies, forces and stresses, and our own optimiser moves the atoms and the cell, with the stress corrected for the finite cutoff."}, "values": {"volume_Å3_per_atom": 21.87, "density_g_per_cm3": 8.72, "formation_energy_eV_per_atom": -0.215, "band_gap_eV": 0.0, "magnetic_order": "none"}, "structure": {"cell": {"a": 6.026, "b": 6.749, "c": 3.226}, "sites": [["Ru", "2a", 0, 0, 0], ["Sb", "4g", 0.1824, 0.3578, 0]], "relaxed_in": "PBE", "starting_structure": "a measured one from the Crystallography Open Database", "before_relaxation": {"space_group": "Pnnm", "cell": {"a": 5.951, "b": 6.674, "c": 3.179}, "sites": [["Ru", "2a", 0, 0, 0], ["Sb", "4g", 0.1812, 0.359, 0]]}}, "measured": ["Measured at an unlisted temperature: a = 5.951 Å, b = 6.674 Å and c = 3.179 Å (Acta Chemica Scandinavica A 31, 253, 1977; COD 9009915). The relaxed volume is 3.9% larger. In the measured cell, the relaxed fractional coordinates put every atom within 0.02 Å of its measured place."], "notes_on_the_results": {"notes": ["Relaxed RuSb₂: space group Pnnm, 6 atoms in the primitive cell, 21.87 Å³ per atom, 8.72 g/cm³", "Neighbours: Ru has 6 Sb (2 at 2.65 and 4 at 2.68 Å) and 2 Ru at 3.23 Å. Sb has 3 Ru (1 at 2.65 and 2 at 2.68 Å) and 3 Sb (1 at 2.92 and 2 at 3.23 Å).", "Formation energy: −0.215 eV per atom, from hcp Ru (space group P6_3/mmc) and rhombohedral Sb (space group R-3m).", "Magnetism: no moments. No lower state came from starting with parallel spins.", "Band gap (PBE): none, or under 0.05 eV, as the valence and conduction bands touch or nearly do. They are at most 0.03 eV apart, and the search goes no further. The density of states at the Fermi level, averaged over about 0.1 eV, is 0.03 per eV per atom."]}, "run_times": {"this_calculation": ["VASP, PBE single point, 5 runs (6 atoms): from 14 s (200 k-points, light settings) to 50 s (360 k-points) on 16 vCPUs, summing to 3.0 min.", "The learned potential PET-OMat, finite-difference Hessian to precondition DFT's relaxation (6 atoms): 8 s on 4 vCPUs (AMD EPYC).", "VASP, PBE relaxation (6 atoms, 72 k-points, 3 steps): 47 s on 16 vCPUs (AMD EPYC).", "VASP, PBE single point with band energies (6 atoms, 168 k-points, bands at 710 k-points): 8.7 min on 16 vCPUs (AMD EPYC).", "Together these used 3.4 vCPU-hours."]}}